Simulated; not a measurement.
{"formula": "TlIn3S5", "space_group": "C2/m", "property": "orbital make-up of the electronic states", "method": {"name": "r²SCAN, with Löwdin's projections of the states", "program": "our DFT code", "known_error": "In our tests on 61 crystals, our DFT code and VASP agreed within 0.05 eV on a centre and 1 point on a share nine times in ten, but another choice of orbitals often changes a share by 10 to 60% of itself, and typically moves a centre by 0.1 eV, or by 0.3 for an early metal's d and 0.7 for a metal's p."}, "notes": ["Our DFT code projects the states on free atoms' orbitals, made orthogonal by Löwdin's method, and our own script averages over energy, so counts and shares are approximate.", "A shell's centre is the mean energy of the middle 80% of its filled states, over all its element's atoms, and its marks are the means around their 10% and 90% points. Its count includes its share of the bonds, so a formally empty shell has one too.", "Energies are from the valence-band top, and states are counted down to −17 eV. A shell may have gaps between its marks, so its centre is a mean and needn't be a level. Weight in a distant band can pull a mark far out, and the centre too.", "The shares of the highest filled and the lowest empty state are means over any states that are degenerate with them. Those within 0.3 eV can differ, since a flatter band nearby can outweigh that state.", "The rest of the states lies in shells that aren't named, such as most elements' outer s, or in no orbital, as between the atoms.", "These states are calculated without spin–orbit coupling, which would split In 5p and Tl 6p.", "The remaining notes are on the crystal's structure and ground state.", "The gap in r²SCAN is typically 20 to 30% too narrow, by our tests."], "values": {"filled_shells": {"Tl 6s": {"electrons_per_atom": 1.9, "centre_eV": -3.98, "lower_mark_eV": -5.4, "upper_mark_eV": -0.9}, "Tl 6p": {"electrons_per_atom": 0.8, "centre_eV": null, "lower_mark_eV": null, "upper_mark_eV": -0.6}, "In 5s": {"electrons_per_atom": 0.9, "centre_eV": -5.65, "lower_mark_eV": -12.4, "upper_mark_eV": -3.1}, "In 5p": {"electrons_per_atom": 1.5, "centre_eV": null, "lower_mark_eV": null, "upper_mark_eV": -1.4}, "S 3p": {"electrons_per_atom": 4.7, "centre_eV": -1.95, "lower_mark_eV": -4.9, "upper_mark_eV": -0.4}}, "shares_within_0.3_eV_of_the_valence_band_top_percent": {"S 3p": 90, "Tl 6s": 5, "Tl 6p": 2, "In 5p": 1, "the rest": 2}, "shares_within_0.3_eV_of_the_conduction_band_bottom_percent": {"In 5s": 42, "S 3p": 29, "Tl 6p": 14, "In 5p": 7, "the rest": 8}, "shares_of_the_highest_filled_state_percent": {"S 3p": 82, "Tl 6s": 12, "In 5p": 2, "Tl 6p": 2, "the rest": 2}, "shares_of_the_lowest_empty_state_percent": {"In 5s": 46, "S 3p": 21, "Tl 6p": 14, "In 5p": 7, "Tl 6s": 1, "the rest": 11}}, "structure": {"cell": {"a": 20.585, "b": 3.86, "c": 12.926, "beta": 121.52}, "sites": [["Tl", "4i", 0.2372, 0, 0.2987], ["In", "2a", 0, 0, 0], ["In", "2c", 0, 0, 0.5], ["In", "4i", 0.3374, 0, 0.0986], ["In", "4i", 0.4537, 0, 0.6947], ["S", "4i", 0.0725, 0, 0.8894], ["S", "4i", 0.113, 0, 0.4498], ["S", "4i", 0.239, 0, 0.8709], ["S", "4i", 0.4128, 0, 0.8442], ["S", "4i", 0.4357, 0, 0.3435]], "relaxed_in": "r²SCAN", "starting_structure": "a measured one from the Crystallography Open Database"}, "ground_state": {"method": "r²SCAN", "program": "our DFT code", "energy_above_hull_meV_per_atom": 0, "magnetic_order": "none"}, "notes_on_the_results": {"notes": ["Part of Tl 6p lies far down, among the s bands, which pull its lower mark down to −11.9 eV, and can pull its centre too, which comes out at −3.47 eV, so neither is given as a value.", "Part of In 5p lies far down, among the s bands, which pull its lower mark down to −12.5 eV, and can pull its centre too, which comes out at −5.68 eV, so neither is given as a value."]}, "run_times": {"this_property": ["Our DFT code, r²SCAN single point with density of states (18 atoms, 7×7×7 k-mesh, 15×15×15 k-mesh for the density of states): 3.5 min on 16 vCPUs (AMD EPYC)."]}}